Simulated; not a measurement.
{"formula": "BaCu2CdF8", "space_group": "I422", "property": "Bader charges", "method": {"name": "r²SCAN+U (U = 3 eV on Cu), with Bader's analysis of the density", "program": "our DFT code", "known_error": "In our tests on over 100 crystals, our DFT code's and VASP's mean charges of an element differed by 0.01 e in the median, and by about 0.3 e at most, in perchlorates, where our DFT code's match a calculation with all the electrons."}, "notes": ["A Bader charge is not an oxidation state: in a salt it's usually smaller, and in an alloy it also counts how the atoms share the space.", "Our own script averages the atoms' charges, and gives any maximum of the density on a bond between two like atoms of a non-metal or metalloid to those atoms.", "The remaining notes are on the crystal's structure and ground state.", "In our tests on five chlorides and bromides, the gap in r²SCAN with a U was up to 1.5 eV too narrow. We have tested no fluoride, whose gap may be several eV too narrow.", "r²SCAN+U can choose the wrong magnetic order, or give one to a crystal that really has none."], "structure": {"cell": {"a": 5.693, "c": 10.449}, "sites": [["Ba", "2a", 0, 0, 0], ["Cu", "4d", 0, 0.5, 0.25], ["Cd", "2b", 0, 0, 0.5], ["F", "16k", 0.1479, 0.3096, 0.3749]], "relaxed_in": "r²SCAN+U (U = 3 eV on Cu)", "starting_structure": "a calculated one, made by putting other elements into a structure from the Materials Project or the Crystallography Open Database and relaxing it with the learned potential PET-OMat"}, "values": {"mean_charges_e": {"Ba": 1.74, "Cu": 1.4, "Cd": 1.56, "F": -0.76}, "mean_basin_volumes_Å3": {"Ba": 22.9, "Cu": 11.0, "Cd": 13.6, "F": 13.8}}, "ground_state": {"method": "r²SCAN+U", "program": "our DFT code", "energy_above_hull_meV_per_atom": 35, "magnetic_order": "antiferromagnetic"}, "run_times": {"this_property": ["Our DFT code, r²SCAN+U single point with Bader charges (24 atoms, 128 k-points, spin-polarised): 43 s on 16 vCPUs (Intel Xeon)."]}}